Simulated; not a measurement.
{"formula": "CoPO4", "space_group": "C222_1", "property": "electric field gradients and quadrupole couplings", "method": {"name": "r²SCAN+U (U = 2.3 eV on Co)", "program": "dft", "known_error": "In our tests on 74 crystals, none a known magnet or with a U, 83 quadrupole couplings lay typically 10% from the measured ones, but small ones can be far off, and in four salts with nearly degenerate d orbitals Fe's Mössbauer splittings were mostly 1.6 to 3 times too large."}, "notes": ["The gradients are for atoms at rest. Vzz is the tensor's principal value of largest size. A coupling is the size of eQVzz/h, for the isotope's tabulated quadrupole moment Q (Stone, IAEA, INDC(NDS)-0833, 2021). A site's number counts its element's sites in the structure's order.", "The gradients are those of the magnetic state, whose order, uneven filling of the orbitals or slight distortion can give a site a gradient or an asymmetry that the structure's symmetry forbids. Where it makes a site's atoms differ, the largest is given. An NQR line leaves out the hyperfine field of that order, which would split it.", "The remaining notes are on the crystal's structure and ground state.", "In our tests on oxides, the gap in r²SCAN with a U missed measured ones by 0.5 eV on average, and was about as often too wide as too narrow.", "r²SCAN+U can choose the wrong magnetic order, or give one to a crystal that really has none."], "caution": "The crystal's structure or ground state is in some doubt; see the notes after the results.", "values": {"sites": {"Co": {"Vzz_1e21_V_per_m2": -18.3, "asymmetry": 0.34, "Vzz_axis": "at 52° to its shortest bond (to O)", "isotope": "59Co", "quadrupole_coupling_size_MHz": 186, "highest_NQR_line_MHz": 39.4}, "P": {"Vzz_1e21_V_per_m2": 0.52, "asymmetry": 0.49}, "O1": {"Vzz_1e21_V_per_m2": 9.18, "asymmetry": 0.12, "isotope": "17O", "quadrupole_coupling_size_MHz": 5.68, "highest_NQR_line_MHz": 1.7}, "O2": {"Vzz_1e21_V_per_m2": 9.24, "asymmetry": 0.13, "isotope": "17O", "quadrupole_coupling_size_MHz": 5.72, "highest_NQR_line_MHz": 1.71}}}, "structure": {"cell": {"a": 7.188, "b": 7.348, "c": 6.531}, "sites": [["Co", "4a", 0.1803, 0, 0], ["P", "4b", 0, 0.3132, 0.25], ["O", "8c", 0.0268, 0.1952, 0.0575], ["O", "8c", 0.1717, 0.4343, 0.2813]], "relaxed_in": "r²SCAN+U (U = 2.3 eV on Co)", "starting_structure": "a calculated one from the Open Quantum Materials Database"}, "ground_state": {"method": "r²SCAN+U", "program": "dft", "energy_above_hull_meV_per_atom": 67, "magnetic_order": "antiferromagnetic"}, "notes_on_the_results": {"notes": ["By Löwdin's projections, Co's d orbitals hold 6.87 electrons, and dxy + dx²−y² − (dxz + dyz)/2 − dz² is −0.65, with z along the axis of Vzz. These counts move charge from anions to cations, so they compare only between sites with like neighbours, and to about 0.03 electron. A positive imbalance makes Vzz more positive, but uneven p orbitals, which aren't counted, often outweigh it.", "The remaining notes are on the crystal's structure and ground state.", "Another structure of this formula, one from the Materials Project in space group Cmcm, lies 52 meV per atom below the crystal.", "Another structure of this formula, one from the Materials Project in space group Pnma, lies 45 meV per atom below the crystal.", "The electrons with a U may settle in several states, and this is the lowest that a search found in this cell."]}, "run_times": {"this_property": ["r²SCAN+U single point with electric field gradients (12 atoms, 216 k-points, spin-polarised): 40 s on 16 vCPUs (Intel Xeon).", "r²SCAN+U single point (12 atoms, 216 k-points, spin-polarised): 42 s on 16 vCPUs (Intel Xeon).", "Together these used 22 vCPU-minutes."]}}